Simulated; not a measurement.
{"formula": "La2O2(CO3)", "space_group": "Cmcm", "property": "refractive index and optical absorption", "method": {"name": "r²SCAN by independent particles, moved to HSE06's gap, without excitons, local fields, phonons or spin–orbit coupling", "program": "dft", "known_error": "In our tests on 54 crystals with direct gaps over 1.2 eV, it missed the refractive index measured below the gap by 3% on average, while Abbe numbers were about a quarter too high, and absorption near the edge was often only half the measured."}, "notes": ["r²SCAN misplaces the f levels of La, so the transitions from or to them are unreliable.", "Coordinates of k are in the reciprocal axes of the conventional cell.", "The remaining notes are on the crystal's structure and ground state.", "The gap in r²SCAN is typically 20 to 30% too narrow, by our tests."], "structure": {"cell": {"a": 4.017, "b": 7.178, "c": 15.992}, "sites": [["La", "8f", 0, 0.1657, 0.0953], ["C", "4c", 0, 0.4273, 0.25], ["O", "4c", 0, 0.2497, 0.25], ["O", "8f", 0, 0.1652, 0.5569], ["O", "8f", 0, 0.4872, 0.679]], "relaxed_in": "r²SCAN", "starting_structure": "a guess, made by putting other elements into another crystal's structure, and relaxing or resizing it with learned potentials"}, "values": {"refractive_index_at_long_wavelengths": 1.86, "electronic_permittivity": 3.46, "refractive_index_at_589_nm": 1.89, "refractive_index_at_589_nm_by_polarisation": {"along a": 1.83, "along b": 1.92, "along c": 1.91}, "birefringence_at_long_wavelengths": 0.081, "birefringence_at_589_nm": 0.085, "abbe_number": 46, "onset_of_direct_absorption_at_1_per_μm_eV": 5.9, "onset_above_band_gap_eV": 0.44, "onset_of_direct_absorption_at_10_per_μm_eV": 6.58, "direct_absorption_at_589_nm_per_μm": 0, "efficiency_of_an_ideal_solar_cell_0.5_μm_thick_by_direct_absorption_percent": 0.0}, "ground_state": {"method": "r²SCAN", "program": "dft", "energy_above_hull_meV_per_atom": 22, "magnetic_order": "none"}, "notes_on_the_results": {"notes": ["Every transition is moved up by 1.15 eV, which makes the least direct gap 5.46 eV, as in HSE06. That is also its band gap.", "The transition across r²SCAN's least direct gap, at a point near k = (0.3, 1, 0), is forbidden or nearly so: its Kane energy 2|p|²/m is under 0.01 eV. The first transition at that point whose mean Kane energy is 1 eV or more lies 1.16 eV higher.", "Direct absorption that is under 1 per μm, but can still matter in a thick piece, begins at the least direct gap of 5.46 eV.", "Some polarisation reaches 1 per μm at 5.67 eV, and at 6.20 eV all of them do, a spread of 0.53 eV. By axis, it is first reached at 6.20 eV along a, 5.95 eV along b and 5.67 eV along c.", "Up to 12 eV, the mean ε₂, smoothed by 0.1 eV, has peaks of 4.0 at 7.6 eV, 4.5 at 8.9 eV and 5.0 at 10.1 eV.", "The onsets share the error of HSE06's gap. In our tests on crystals other than halides to which it gave 4 to 6 eV, HSE06 missed 14 measured band gaps by 0.4 eV on average, nearly always too narrow, and 28 edges of absorption by as much, either way.", "The remaining notes are on the crystal's structure and ground state.", "The crystal lies 22 meV per atom above another structure of this formula, one from the Materials Project in space group C2/c."]}, "run_times": {"this_property": ["HSE06 single point with band energies (16 atoms, 30 k-points, bands at 4 k-points): 12 s on 16 vCPUs (AMD EPYC).", "r²SCAN single point with independent-particle optics (16 atoms, 96 k-points, 154 bands, k·p interpolation between the k-points): 73 s on 4 vCPUs (AMD EPYC).", "r²SCAN single point with independent-particle optics (16 atoms, 96 k-points, 1 k-point for the optics, 77 empty bands): 26 s on 4 vCPUs (AMD EPYC).", "Together these used 9.8 vCPU-minutes."]}}